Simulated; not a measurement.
{"formula": "Au4In3Sb3", "space_group": "P3m1", "property": "band gap", "method": {"name": "HSE06, without phonons or spin–orbit coupling, but for the values that name the coupling", "program": "dft", "known_error": "In our tests HSE06 closed several narrow gaps, of up to 0.3 eV, and an optical one of 0.75 eV. A zero can also be false where the real crystal has a lower symmetry."}, "structure": {"cell": {"a": 4.588, "c": 13.276}, "sites": [["Au", "1a", 0, 0, 0], ["Au", "1a", 0, 0, 0.2204], ["Au", "1b", "1/3", "2/3", 0.503], ["Au", "1b", "1/3", "2/3", 0.7194], ["In", "1a", 0, 0, 0.4332], ["In", "1a", 0, 0, 0.7834], ["In", "1b", "1/3", "2/3", 0.2904], ["Sb", "1b", "1/3", "2/3", 0.9305], ["Sb", "1c", "2/3", "1/3", 0.1274], ["Sb", "1c", "2/3", "1/3", 0.6022]], "relaxed_in": "r²SCAN", "starting_structure": "a calculated one, made by putting other elements into a structure from the Materials Project or the Crystallography Open Database and relaxing it with the learned potential PET-OMat"}, "values": {"band_gap_eV": 0.0, "band_gap_with_spin_orbit_eV": 0.0}, "ground_state": {"method": "r²SCAN", "program": "dft", "energy_above_hull_meV_per_atom": 66, "band_gap_eV": 0.0, "band_gap_with_spin_orbit_eV": 0.0, "magnetic_order": "none"}, "notes_on_the_results": {"notes": ["When HSE06 is made self-consistent with spin–orbit coupling, there is still no gap."]}, "run_times": {"this_property": ["HSE06 single point with band energies (10 atoms, 72 k-points, bands at 3 k-points): 38 s on 16 vCPUs (AMD EPYC).", "r²SCAN+SOC single point with band energies (10 atoms, 144 k-points, with a search for the band edges over many further k-points): 62 s on 16 vCPUs (AMD EPYC).", "HSE06+SOC single point with band energies (10 atoms, 72 k-points, bands at 1 k-point): 5.3 min on 32 vCPUs (AMD EPYC).", "Together these used 3.3 vCPU-hours."]}}